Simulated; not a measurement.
{"material": "amorphous SiO₂/largely crystalline HfO₂ with an oxide layer of 75% Ge and 25% Ti", "family": "dipole layers between amorphous silica and largely crystalline hafnia", "design": {"dopant": "Ge", "codopant": "Ti", "share": 25}, "added_cations_1e14_per_cm2": {"Ge": 5.44, "Ti": 1.81}, "method": "Learned potentials made this structure. NEP89 quenched the two films, and PET-MAD relaxed them, and then, with every mass set to 25 u, melted the middle of the stack at 5000 K, held it at 3200 K for 4.5 ps, cooled it to 1400 K in 9 ps and then to 100 K, and relaxed it. r²SCAN at 500 eV (PAW, Γ point, dipole correction) then relaxed it for up to 12 steps, towards 0.12 eV/Å. Atoms tagged 0 stayed where the potentials put them, and those tagged 2 moved as one body. The undoped stacks' and crystalline oxides' values were calculated beforehand in the DFT code, with the same PAW files. A threshold shift is the vacuum step of a blank, which is the same stack with a layer of HfO₂, less this stack's.", "check_against_measurements": "This method missed its check: for six elements, differences between mean shifts were 0.32 V off, where 0.25 was allowed and predicting no change gives 0.44. That supports a large change's direction, and not its size. The other quantities are unchecked. No measured shift was compared for Ge. Measured with Ti alone, in other stacks: about +0.25 V for 1 nm of its oxide (Maeng et al., Applied Physics Letters 96, 082905, 2010).", "limits": "There is no silicon channel, gate metal or fixed charge, and the layer was put at the interface by hand. The potentials have no explicit long-range electrostatics. PET-MAD's energies favour large dipoles more than r²SCAN's do, so it probably exaggerates differences between layers. The slab's free faces can set its gap. The melt's height is fixed by an assumed volume for each oxide, which the added thickness mostly repeats.", "note": "This is one small glass. Its step scatters from glass to glass by 0.6 to 1.2 V, depending on the layer, so only the mean of many is a prediction. A state's shares are as the DFT code divides it among the atoms, and another division would give other shares.", "zero_of_the_shifts": "The blank only adds HfO₂ to HfO₂, which should shift nothing, yet its vacuum step lies 0.26 ± 0.05 V from that of the stack with no layer, for an unknown cause. So the zero of these shifts is unsure by about that much, and those from the blank were mostly more negative than the measured ones. This layer's mean shift is negative from the blank and positive from the stack with no layer, so the calculation doesn't show which way it moves a threshold.", "threshold_shift_of_all_cells_V": {"mean": -0.03, "standard_error": 0.064, "cells": 124, "mean_from_the_stack_with_no_layer": 0.237}, "r2SCAN": {"vacuum_step_hafnia_less_silica_eV": -0.913, "slab_gap_eV": 2.81, "highest_filled_state_shares": {"O": 0.95, "Si": 0.0, "Hf": 0.04, "Ge": 0.01, "Ti": 0.01}, "lowest_empty_state_shares": {"O": 0.22, "Si": 0.0, "Hf": 0.03, "Ge": 0.02, "Ti": 0.73}, "threshold_shift_V": -0.777, "largest_force_left_eV_per_angstrom": 0.107, "dopants": {"Ge": {"effective_coordination_number": 4.22, "oxygen_bond_angstrom": 1.786, "share_of_its_oxygens_on_Si": 0.22, "share_of_its_oxygens_on_Hf": 0.61}, "Ti": {"effective_coordination_number": 4.73, "oxygen_bond_angstrom": 1.897, "share_of_its_oxygens_on_Si": 0.0, "share_of_its_oxygens_on_Hf": 0.78}}, "Si_O_Si_bridges": 45, "oxygens_on_one_Si": 6, "O_O_bonds": 0}, "structure_from_the_learned_potentials": {"cell_angstrom": [10.5, 10.5, 29.0], "elements": "O O O O O O O O O Si O O Si Si O Si Si Si O O O O O O O Si O O O O O Si O O O O O O O O O O Si Si Si O Si O O O Si O O O Si Si O O Si Si Si O Si O Si Si O O Si O Si Si O Hf O O O O O O O Hf Hf O O O Hf Hf O Hf O O O Hf Hf O Hf O O O Hf O O O O O O Hf O O O O Hf O O Hf O Hf Hf O O O O Hf O Hf O O O O O Hf O Hf Hf O Hf Hf O Hf O Hf O O O O O O O O Ge O Ge O O Ge Ge Ge O O O Ti Ge Ti O O O O", "tags": "100100010010101110101101110110001101111000110010000000101110111110110000222121121221112121122211111112121211212221111122122112111222221221222122111111111111111111111111", "positions_angstrom": [[2.248, 2.698, 10.125], [7.977, 2.748, 6.853], [0.426, 9.484, 7.435], [2.678, 9.458, 12.484], [2.584, 2.646, 5.725], [4.185, 0.449, 6.186], [9.515, 9.741, 5.248], [1.546, 5.749, 9.815], [2.039, 4.202, 7.752], [7.746, 1.691, 8.048], [1.591, 1.535, 12.405], [6.371, 1.012, 7.592], [2.784, 1.342, 9.395], [0.568, 9.525, 5.809], [1.147, 3.972, 18.31], [5.448, 5.536, 9.6], [1.303, 5.798, 11.411], [9.56, 9.828, 8.223], [6.039, 10.035, 10.344], [1.297, 8.131, 5.311], [8.451, 6.028, 10.2], [4.414, 1.373, 9.493], [8.597, 4.931, 5.611], [8.529, 8.202, 11.767], [7.241, 1.916, 9.587], [2.136, 2.932, 11.735], [0.085, 3.268, 6.223], [7.949, 5.94, 12.85], [5.903, 7.16, 9.675], [8.351, 9.051, 7.468], [9.152, 0.88, 8.053], [5.559, 10.349, 6.844], [8.998, 1.676, 14.236], [10.393, 6.411, 11.857], [2.138, 6.81, 7.487], [2.078, 0.141, 10.247], [9.549, 9.478, 9.776], [5.778, 2.095, 11.592], [1.274, 4.274, 11.985], [9.245, 4.48, 8.195], [2.243, 1.184, 7.878], [7.773, 6.522, 7.562], [8.817, 6.62, 11.656], [3.397, 8.111, 11.915], [9.147, 3.828, 6.687], [1.614, 5.299, 5.429], [5.131, 3.499, 12.134], [8.038, 7.598, 5.226], [1.598, 0.23, 5.476], [6.657, 4.666, 8.822], [1.607, 3.85, 6.233], [4.051, 5.562, 8.745], [10.165, 6.702, 6.591], [6.602, 9.758, 5.705], [5.891, 1.196, 10.226], [1.216, 6.734, 6.152], [6.92, 0.661, 18.388], [3.41, 1.144, 15.543], [5.304, 8.728, 9.601], [2.69, 1.112, 6.308], [7.766, 6.066, 14.458], [2.432, 6.81, 11.975], [9.233, 9.588, 11.352], [3.906, 8.464, 10.411], [1.634, 0.005, 11.811], [8.066, 5.465, 8.743], [5.291, 4.754, 11.053], [8.22, 0.267, 11.842], [8.619, 6.443, 6.19], [5.19, 9.317, 8.076], [2.451, 5.576, 8.5], [8.099, 9.102, 5.856], [5.606, 3.994, 21.957], [4.137, 7.495, 23.344], [2.841, 2.248, 23.719], [4.423, 0.017, 17.539], [5.283, 9.244, 23.77], [6.913, 5.993, 20.052], [2.3, 8.265, 17.749], [8.136, 3.996, 21.767], [4.352, 9.236, 15.108], [6.723, 5.744, 22.248], [1.472, 2.248, 22.244], [1.851, 2.158, 20.188], [3.388, 6.85, 15.404], [1.688, 9.208, 20.089], [1.474, 9.246, 22.242], [2.747, 9.725, 16.312], [0.034, 2.244, 23.771], [3.014, 0.569, 19.542], [5.349, 4.902, 16.466], [2.842, 9.249, 23.717], [2.84, 5.75, 23.718], [4.136, 0.494, 23.347], [8.139, 8.526, 16.08], [4.978, 7.426, 18.54], [2.743, 3.859, 19.535], [5.662, 3.817, 13.635], [6.487, 9.664, 16.351], [4.192, 9.334, 19.807], [10.205, 0.513, 15.405], [2.887, 7.496, 21.76], [9.464, 9.49, 19.692], [5.281, 5.744, 23.77], [9.398, 2.323, 19.47], [8.091, 5.747, 23.723], [7.019, 2.406, 20.204], [5.64, 2.344, 18.517], [0.356, 3.997, 21.958], [1.71, 5.861, 20.008], [0.358, 7.497, 21.957], [0.035, 9.246, 23.77], [9.387, 7.496, 23.35], [8.616, 9.673, 14.464], [1.226, 9.834, 15.098], [5.687, 5.515, 18.371], [6.452, 7.112, 14.891], [0.472, 9.182, 18.438], [4.135, 3.994, 23.348], [8.137, 0.496, 21.765], [2.74, 4.108, 15.692], [8.093, 2.248, 23.724], [8.138, 7.495, 21.765], [5.832, 9.293, 18.473], [4.82, 4.105, 19.408], [6.724, 2.246, 22.25], [9.341, 5.23, 19.449], [7.006, 9.141, 20.137], [3.401, 5.654, 18.131], [2.886, 0.496, 21.761], [5.608, 0.496, 21.958], [9.389, 0.495, 23.348], [0.358, 0.496, 21.954], [1.472, 5.748, 22.244], [3.138, 7.626, 19.493], [5.283, 2.245, 23.774], [6.724, 9.246, 22.247], [8.35, 0.665, 19.748], [5.61, 7.495, 21.956], [9.386, 3.995, 23.351], [8.092, 9.248, 23.722], [8.373, 7.421, 19.686], [2.884, 3.996, 21.763], [0.034, 5.746, 23.772], [7.657, 4.601, 15.127], [6.214, 0.623, 14.018], [0.174, 9.853, 12.041], [4.63, 1.538, 19.943], [3.568, 3.232, 12.363], [1.689, 0.257, 17.824], [8.323, 3.725, 19.701], [9.565, 9.76, 16.936], [0.453, 5.584, 18.55], [8.896, 6.912, 15.215], [4.658, 7.687, 12.86], [7.901, 0.533, 13.548], [4.757, 7.596, 14.593], [6.106, 3.811, 15.341], [3.377, 2.506, 18.002], [10.227, 7.289, 18.697], [5.913, 2.257, 16.209], [2.385, 2.487, 16.407], [2.655, 5.658, 16.512], [5.338, 0.463, 15.609], [7.178, 3.947, 18.294], [0.676, 2.078, 16.031], [0.996, 6.105, 16.871], [7.478, 7.792, 17.907]]}, "structure_after_r2SCAN": {"cell_angstrom": [10.5, 10.5, 29.0], "elements": "O O O O O O O O O Si O O Si Si O Si Si Si O O O O O O O Si O O O O O Si O O O O O O O O O O Si Si Si O Si O O O Si O O O Si Si O O Si Si Si O Si O Si Si O O Si O Si Si O Hf O O O O O O O Hf Hf O O O Hf Hf O Hf O O O Hf Hf O Hf O O O Hf O O O O O O Hf O O O O Hf O O Hf O Hf Hf O O O O Hf O Hf O O O O O Hf O Hf Hf O Hf Hf O Hf O Hf O O O O O O O O Ge O Ge O O Ge Ge Ge O O O Ti Ge Ti O O O O", "tags": "100100010010101110101101110110001101111000110010000000101110111110110000222121121221112121122211111112121211212221111122122112111222221221222122111111111111111111111111", "positions_angstrom": [[2.354, 2.731, 10.157], [7.977, 2.748, 6.853], [0.426, 9.484, 7.435], [2.802, 9.464, 12.438], [2.584, 2.646, 5.725], [4.185, 0.449, 6.186], [9.515, 9.741, 5.248], [1.582, 5.74, 9.827], [2.039, 4.202, 7.752], [7.746, 1.691, 8.048], [1.718, 1.549, 12.43], [6.371, 1.012, 7.592], [2.82, 1.369, 9.384], [0.568, 9.525, 5.809], [1.564, 4.259, 18.122], [5.453, 5.562, 9.58], [1.383, 5.816, 11.423], [9.56, 9.828, 8.223], [6.043, 10.043, 10.349], [1.297, 8.131, 5.311], [8.506, 6.095, 10.148], [4.445, 1.365, 9.432], [8.597, 4.931, 5.611], [8.61, 8.281, 11.742], [7.246, 1.928, 9.577], [2.234, 2.968, 11.768], [0.085, 3.268, 6.223], [8.062, 6.015, 12.76], [5.926, 7.174, 9.656], [8.351, 9.051, 7.468], [9.152, 0.88, 8.053], [5.559, 10.349, 6.844], [9.383, 1.956, 13.97], [10.486, 6.495, 11.794], [2.138, 6.81, 7.487], [2.126, 0.178, 10.241], [9.66, 9.455, 9.754], [5.765, 2.135, 11.543], [1.347, 4.3, 12.014], [9.245, 4.48, 8.195], [2.243, 1.184, 7.878], [7.773, 6.522, 7.562], [8.912, 6.705, 11.58], [3.485, 8.113, 11.85], [9.147, 3.828, 6.687], [1.614, 5.299, 5.429], [5.2, 3.56, 12.108], [8.038, 7.598, 5.226], [1.598, 0.23, 5.476], [6.657, 4.666, 8.822], [1.607, 3.85, 6.233], [4.051, 5.562, 8.745], [10.165, 6.702, 6.591], [6.602, 9.758, 5.705], [5.896, 1.206, 10.206], [1.216, 6.734, 6.152], [7.326, 0.953, 18.175], [3.777, 1.396, 15.358], [5.322, 8.735, 9.589], [2.69, 1.112, 6.308], [8.016, 6.267, 14.355], [2.546, 6.799, 11.978], [9.356, 9.639, 11.318], [3.89, 8.454, 10.316], [1.746, 0.024, 11.811], [8.066, 5.465, 8.743], [5.301, 4.805, 11.029], [8.397, 0.392, 11.697], [8.619, 6.443, 6.19], [5.19, 9.317, 8.076], [2.451, 5.576, 8.5], [8.099, 9.102, 5.856], [6.05, 4.302, 21.746], [4.58, 7.803, 23.133], [3.284, 2.556, 23.508], [4.802, 0.232, 17.298], [5.727, 9.552, 23.558], [7.341, 6.293, 19.847], [2.679, 8.539, 17.55], [8.579, 4.304, 21.556], [4.719, 9.507, 14.839], [7.166, 6.052, 22.036], [1.916, 2.555, 22.033], [2.296, 2.456, 19.979], [3.7, 7.168, 15.275], [2.11, 9.524, 19.879], [1.917, 9.554, 22.031], [3.116, 9.955, 16.087], [0.478, 2.552, 23.56], [3.438, 0.867, 19.323], [5.663, 5.138, 16.316], [3.285, 9.557, 23.505], [3.283, 6.058, 23.507], [4.58, 0.802, 23.136], [8.542, 8.805, 15.899], [5.386, 7.714, 18.336], [3.164, 4.164, 19.332], [5.873, 3.954, 13.528], [6.867, 9.897, 16.154], [4.614, 9.624, 19.594], [10.586, 0.82, 15.191], [3.33, 7.804, 21.548], [9.89, 9.812, 19.5], [5.725, 6.052, 23.558], [9.814, 2.629, 19.258], [8.534, 6.055, 23.512], [7.445, 2.713, 19.993], [6.074, 2.66, 18.323], [0.8, 4.305, 21.746], [2.113, 6.167, 19.808], [0.801, 7.805, 21.745], [0.478, 9.554, 23.558], [9.831, 7.804, 23.138], [8.96, 9.957, 14.292], [1.581, 10.11, 14.894], [6.102, 5.815, 18.18], [6.725, 7.326, 14.743], [0.878, 9.494, 18.245], [4.579, 4.302, 23.136], [8.58, 0.804, 21.554], [3.126, 4.358, 15.527], [8.536, 2.556, 23.513], [8.581, 7.803, 21.554], [6.25, 9.575, 18.277], [5.239, 4.411, 19.221], [7.167, 2.554, 22.038], [9.757, 5.546, 19.243], [7.44, 9.449, 19.928], [3.79, 5.946, 17.946], [3.33, 0.804, 21.55], [6.052, 0.804, 21.746], [9.832, 0.803, 23.137], [0.801, 0.804, 21.742], [1.915, 6.056, 22.032], [3.547, 7.933, 19.286], [5.726, 2.553, 23.563], [7.168, 9.554, 22.036], [8.761, 0.971, 19.531], [6.054, 7.803, 21.745], [9.83, 4.303, 23.14], [8.536, 9.556, 23.511], [8.81, 7.724, 19.487], [3.327, 4.304, 21.552], [0.477, 6.054, 23.561], [7.944, 4.805, 15.034], [6.577, 0.952, 13.893], [0.288, 9.876, 12.029], [5.083, 1.784, 19.708], [3.649, 3.304, 12.432], [2.108, 0.544, 17.593], [8.753, 4.037, 19.493], [9.96, 10.062, 16.733], [0.861, 5.876, 18.354], [9.182, 7.144, 15.013], [4.838, 7.76, 12.687], [8.232, 0.813, 13.388], [5.067, 7.834, 14.404], [6.389, 4.025, 15.2], [3.794, 2.78, 17.818], [10.655, 7.605, 18.504], [6.269, 2.493, 16.089], [2.765, 2.733, 16.246], [3.023, 5.911, 16.339], [5.685, 0.708, 15.46], [7.609, 4.266, 18.088], [1.044, 2.363, 15.848], [1.357, 6.358, 16.664], [7.899, 8.081, 17.724]]}, "run_times": ["melt and quench of 2 cells with the learned potential PET-MAD, 64 runs (168 atoms): 2,478 to 6,967 s each on 4 vCPUs (AMD EPYC, Intel Xeon).", "r²SCAN relaxation, 127 runs (168 atoms): 91 to 1,007 s each on 16 vCPUs (AMD EPYC, Intel Xeon).", "HSE06 single point, 4 runs (168 atoms): 656 to 1,028 s each on 16 vCPUs (AMD EPYC, Intel Xeon)."]}